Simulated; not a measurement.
{"formula": "MnIrPtAl", "space_group": "I-4m2", "property": "altermagnetism and spin splitting", "method": {"name": "r²SCAN", "program": "dft", "known_error": "Its classing of a given order agreed with a second analysis for all 137 antiferromagnets in our tests, so it is as sure as the calculated order and structure."}, "notes": ["The values leave out spin–orbit coupling.", "The remaining notes are on the crystal's structure and ground state.", "r²SCAN can give a metal moments that are too large, or that the real one lacks, and can choose the wrong order."], "caution": "The crystal's structure or ground state is in some doubt; see the notes after the results.", "structure": {"cell": {"a": 4.067, "c": 6.829}, "sites": [["Mn", "2a", 0, 0, 0], ["Ir", "2c", 0, 0.5, 0.25], ["Pt", "2d", 0, 0.5, 0.75], ["Al", "2b", 0, 0, 0.5]], "relaxed_in": "r²SCAN", "starting_structure": "a calculated one from the Alexandria database"}, "values": {"is_altermagnet": false, "largest_spin_moment_within_a_sphere_μB": 3.86}, "ground_state": {"method": "r²SCAN", "program": "dft", "energy_above_hull_meV_per_atom": 72, "magnetic_order": "antiferromagnetic"}, "notes_on_the_results": {"notes": ["In the calculated order, spins are parallel out to 4.07 Å, and opposed in all of the Mn–Mn pairs at 4.46 Å and in none at 5.75 Å. The real crystal's pattern can be another.", "It isn't an altermagnet, since a translation takes one spin's atoms to the other's, which makes the two spins' bands the same at every k-point. None of the orders that were searched is one.", "The remaining notes are on the crystal's structure and ground state.", "The crystal's relaxation began in space group F-43m with 4 atoms in the primitive cell, and didn't keep that symmetry.", "Against the structure on which the magnetic orders were first compared, the lowest one's relaxation strains the crystal by up to 11.3%."]}}